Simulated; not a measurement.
{"formula": "Ir3PtB3", "space_group": "R-3", "property": "orbital make-up of the electronic states", "method": {"name": "r²SCAN, with Löwdin's projections of the states", "program": "our DFT code", "known_error": "In our tests on 61 crystals, our DFT code and VASP agreed within 0.05 eV on a centre and 1 point on a share nine times in ten, but another choice of orbitals often changes a share by 10 to 60% of itself, and typically moves a centre by 0.1 eV, or by 0.3 for an early metal's d and 0.7 for a metal's p."}, "notes": ["Our DFT code projects the states on free atoms' orbitals, made orthogonal by Löwdin's method, and our own script averages over energy, so counts and shares are approximate.", "A shell's centre is the mean energy of the middle 80% of its filled states, over all its element's atoms, and its marks are the means around their 10% and 90% points. Its count includes its share of the bonds, so a formally empty shell has one too.", "Energies are from the Fermi level, and states are counted down to −12 eV, or −17 for B 2p. A shell may have gaps between its marks, so its centre is a mean and needn't be a level. Weight in a distant band can pull a mark far out, and the centre too.", "Densities of states are of both spins, and are converged to about 5%, except beside narrow peaks and in dips. Those at the Fermi level are averaged over about 0.1 eV, so beside a steep edge they take in its tail.", "The rest of the states lies in shells that aren't named, such as most elements' outer s, or in no orbital, as between the atoms. Most metals' empty p shells aren't projected on, so their neighbours' counts and shares take in part of that weight.", "These states are calculated without spin–orbit coupling, which would split Ir 5d and Pt 5d."], "structure": {"cell": {"a": 6.083, "c": 16.222}, "sites": [["Ir", "18f", 0.0128, 0.3111, 0.1106], ["Pt", "6c", 0, 0, 0.3313], ["B", "18f", 0.0151, 0.3695, 0.9152]], "relaxed_in": "r²SCAN", "starting_structure": "a calculated one from the Alexandria database"}, "values": {"filled_shells": {"Ir 5d": {"electrons_per_atom": 7.8, "centre_eV": -3.81, "lower_mark_eV": -7.4, "upper_mark_eV": -1.2}, "Pt 5d": {"electrons_per_atom": 8.7, "centre_eV": -4.29, "lower_mark_eV": -7.2, "upper_mark_eV": -1.7}, "B 2p": {"electrons_per_atom": 2.4, "centre_eV": -5.15, "lower_mark_eV": -7.8, "upper_mark_eV": -1.9}}, "states_at_the_fermi_level_per_eV_per_atom": 0.26, "mean_states_per_eV_per_atom_in_ranges_from_the_fermi_level": {"−1.5 to 0 eV": 0.51, "−0.3 to 0 eV": 0.3, "0 to 0.3 eV": 0.2, "0 to 1.5 eV": 0.28}, "shares_at_the_fermi_level_percent": {"Ir 5d": 54, "B 2p": 20, "Pt 5d": 9, "the rest": 16}, "states_at_the_fermi_level_per_eV_per_atom_of_its_element": {"Ir 5d": 0.33, "Pt 5d": 0.17, "B 2p": 0.12}}, "ground_state": {"method": "r²SCAN", "program": "our DFT code", "energy_above_hull_meV_per_atom": 93, "magnetic_order": "none"}, "notes_on_the_results": {"notes": ["Within 1.5 eV of the Fermi level the density of states, per eV and atom and averaged over about 0.1 eV, is highest (1.04) at the lower end of that range. Within 1.5 eV of the Fermi level it is lowest (0.18) at +0.20 eV."]}, "run_times": {"this_property": ["Our DFT code, r²SCAN single point with density of states (14 atoms, 7×7×7 k-mesh, 13×13×13 k-mesh for the density of states): 52 s on 16 vCPUs (Intel Xeon)."]}}